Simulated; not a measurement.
{"step": "Zn(C2H5)* + WCl5* → Zn(C2H5)Cl* + WCl4*", "face": "W(110)", "about": "Part of a network of reactions for the thermal atomic layer deposition of W on itself. The slab was cut from the crystal at rev-vdW-DF2's lattice (a = 3.172 Å), and is 6.7 Å thick, with its lowest 50% of atoms held. In rev-vdW-DF2's tests of this slab with Cl, CO and an adatom, a finer k-mesh than the energies' moved an energy of adsorption by up to 0.04 eV (2.1%), a wider cell (where the site was the same) by 0.010 eV (0.5%), and more held layers by 0.02 eV (0.8%), where the percentages are of those energies' mean size.", "method": "Plane-wave PAW DFT in our DFT code. rev-vdW-DF2 made the structures and vibrations, from starts that learned potentials proposed, and r²SCAN+rVV10, optB88-vdW and RPBE are single points on those structures. optB88-vdW is close kin to rev-vdW-DF2, so their agreement shows little, and RPBE has no dispersion, so it binds large fragments too weakly. A star marks what is adsorbed. Each fragment is alone in its cell on a clean face, where a film that grows is crowded and rough. Energies are electronic, with no zero-point energy unless they say so. The slab is W64, with its lowest 32 atoms held, in a cell of 1.14 nm² by 25 Å, with a dipole correction. Its k-mesh is 3×3 for structures and 3×3 for energies, which are extrapolated from a Gaussian smearing of 0.2 eV. Each energy had a search for lower electronic states. rev-vdW-DF2's also tested for a magnet, and the other methods have spin only where it found one. Reactants and products are each at their lowest found, and apart, from runs that aren't among those timed here. For a metal complex that any cycle doses, a whole silane, H2, O2, O3 and N2O, that is only among the forms in which it lands from the gas.", "search": "The learned potential PET-MAD began 36 scans and 80 guesses with the bonds half made, and refined the lowest.", "known_errors": ["Against 9 binding energies of H, O and small molecules on Ru, Rh and Ir, derived from measurements, the mean absolute error was 0.33 eV (29% of the mean size) in rev-vdW-DF2, 0.49 (43%) in r²SCAN+rVV10, 0.33 (29%) in optB88-vdW and 0.29 (25%) in RPBE. In rev-vdW-DF2, all of them were too strong. RPBE's error is mostly that of NH₃ and two alkanes, which it binds too weakly or not at all. In rev-vdW-DF2, 7 differences between them of over 0.2 eV (0.61 on average) were 25% off, and 100% had the right sign. So rev-vdW-DF2 missed our pass mark (0.2 eV and 25%, with differences under 50% off and 85% right in sign). Trends between faces are barely tested. No measured case had a halogen, a precursor or a large ligand, or was on Mo or a compound.", "In all 26 whole reactions that were checked against tabulated enthalpies (of metal halides, carbonyls and RuO₄), all four methods put the way from the gaseous precursor to the film too far uphill, by a mean 1.6 to 1.9 eV a molecule (47% to 57% of the mean size). Their spread doesn't show this error, and how it's shared among the steps is unknown.", "A random 162 steps were searched again on PET-MAD alone, about three times as hard and from another seed. In rev-vdW-DF2 its top was over 0.1 eV lower (about 14% of a typical barrier) in 24, and that much higher in 11. Only 10 of the lower ones were converged saddles that lead to the products, and those were at most 0.5 eV lower.", "As a test of the program alone, VASP made r²SCAN+rVV10 single points on the same structures for 1099 steps of smaller fragments without spin. Its barriers differed from our DFT code's by a mean 0.004 eV (0.6% of their mean size), and by at most 0.03."], "outcome": "Its barrier is unknown, which doesn't show that the step is slow. The search with the potential found no path from these reactants to these products.", "notes": ["Zn(C2H5)Cl* has no energy, as it relaxed to Zn(C2H5)* + Cl*."], "run_times": ["a search for a fragment's poses with the learned potential PET-MAD (108 atoms): 689 s on 16 vCPUs (Intel Xeon).", "a search for a step's saddles with the learned potential PET-MAD (114 atoms): 1,462 s on 16 vCPUs (AMD EPYC)."]}